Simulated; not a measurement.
{"formula": "K3GdAs2S8", "space_group": "C2/c", "property": "surface energy and band edges", "of": {"face": "(1 1 -1)", "terminations": ["K, with K at 0.10 Å and 3 S at 1.15 Å beneath it as cut", "K, with 3 S at 1.15 Å beneath it as cut"]}, "method": {"name": "r²SCAN+rVV10 on a slab", "program": "dft"}, "notes": ["The cut isn't flat, but goes round some atoms.", "The cut breaks 15.6 K–S (3.12 to 3.71 Å) bonds per nm², for the two new faces together.", "The slab's two sides differ, so its energy and stress are their means, and any pair of numbers is in the order of the terminations.", "The slab is bare and stoichiometric. A learned potential (PET-OMat, with Tb for Gd) chose its cut.", "The remaining notes are on the crystal's structure and ground state.", "The gap in r²SCAN+rVV10 is typically 20 to 30% too narrow, by our tests.", "r²SCAN+rVV10 can choose the wrong magnetic order, or give one to a crystal that really has none."], "caution": "Some of these results are doubtful; see the notes after them.", "values": {"mean_surface_energy_J_per_m2": null, "ionisation_energy_eV": null, "electron_affinity_eV": null}, "structure": {"cell": {"a": 10.343, "b": 18.551, "c": 8.746, "beta": 116.52}, "sites": [["K", "4a", 0, 0, 0], ["K", "4e", 0, 0.236, 0.25], ["K", "4e", 0, 0.4951, 0.25], ["Gd", "4e", 0, 0.7436, 0.25], ["As", "8f", 0.2192, 0.3781, 0.1034], ["S", "8f", 0.0122, 0.3568, 0.5186], ["S", "8f", 0.182, 0.1759, 0.65], ["S", "8f", 0.2001, 0.172, 0.0626], ["S", "8f", 0.246, 0.0085, 0.8726]], "relaxed_in": "r²SCAN+rVV10", "starting_structure": "a measured one from the Crystallography Open Database", "slab": {"atoms": 84, "thickness_A": 22.0, "surface_cell": {"a": 10.13, "b": 10.62, "gamma": 108.0}}}, "ground_state": {"method": "r²SCAN+rVV10", "program": "dft", "energy_above_hull_meV_per_atom": 0, "magnetic_order": "ferromagnetic", "kind_of_order_is_decided_in_this_method": false}, "notes_on_the_results": {"notes": ["As cut, the slab has an electric field inside, from a polar cut or from charge that passes between its sides, and it wasn't relaxed. Another termination of this face needn't have one. Such a field tilts a slab's levels, and makes its energy depend on its thickness. So its figures are unreliable, and none is given as a value.", "The remaining notes are on the crystal's structure and ground state.", "The magnetic order is undecided, since the lowest states are too close to rank with confidence."], "on_the_method": {"known_error": "None applies, since it gives no value."}}, "run_times": {"this_property": ["The learned potential PET-OMat, first guess at the structure, which DFT may not use (28 atoms): 10 s on 4 vCPUs (AMD EPYC).", "The learned potential PET-OMat, screening and relaxations of candidate slabs, 6 runs: from 78 s (at most 96 atoms, 1 face) to 6.0 min (at most 96 atoms, 13 faces) on 16 vCPUs, summing to 16 min.", "r²SCAN+rVV10 relaxation in a fixed cell, 4 runs (4 k-points, spin-polarised, cell with vacuum): from 9.8 min (56 atoms, 7 steps) to 2.4 h (84 atoms, 28 steps) on 16 vCPUs, summing to 3.5 h.", "r²SCAN+rVV10 single point, 15 runs (spin-polarised): from 48 s (28 atoms, 16 k-points) to 34 min (28 atoms, 330 k-points) on 16 vCPUs, summing to 2.5 h.", "r²SCAN+rVV10 single point, 5 runs (84 atoms, spin-polarised, cell with vacuum): from 31 min (36 k-points) to 68 min (4 k-points) on 32 vCPUs, summing to 3.8 h.", "r²SCAN+rVV10 single point with band energies, 3 runs (spin-polarised): from 65 s (28 atoms, 12 k-points, bands at 1 k-point) to 21 min (84 atoms, 6 k-points, bands at 17 k-points, cell with vacuum) on 16 vCPUs (AMD EPYC), summing to 38 min.", "HSE06 single point, 3 runs (spin-polarised): from 4.7 min (28 atoms, 12 k-points) to 70 min (56 atoms, 4 k-points, cell with vacuum) on 32 vCPUs, summing to 2.0 h.", "Together these used 298 vCPU-hours.", "These runs were for 6 cuts of its faces together."]}}